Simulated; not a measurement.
{"formula": "BiGa2S4", "space_group": "P4/nnc", "property": "point defect", "of": {"defect": "S vacancy"}, "method": {"name": "r²SCAN supercell at one k-point, searched from several starting structures in PBEsol, corrected for its size, and set against HSE06's band edges", "program": "VASP 6.6.1, with our DFT code for the band edges and the permittivity, and pydefect 0.10.1 for the correction", "known_error": "Seven anion vacancies' levels were 0.6 eV from measured ones on average; formation energies were 0.5 eV off for Schottky and Frenkel pairs, nearly all in halides, and a like calculation of neutral oxygen vacancies was 0.8 eV off."}, "notes": ["Charges from +2 to −2 were calculated, in a supercell of 56 atoms whose images lie 10.7 Å apart. There, at one mean-value k-point, away from Γ, VASP relaxed 16 defect structures with PBEsol, and then, with r²SCAN, the best at each charge that the defect held. A relaxation stops, often at its first step in the second functional, once it is predicted to gain under 4 meV more in the first or 8 meV in the second, and that gain is counted. One that runs out of steps may have up to 50 meV left. The size correction (after Kumagai and Oba) uses a static permittivity of 9.1 to 17.3 by axis.", "Only the nearest neighbours are listed, so longer bonds may be left out. In such a compound of Bi, HSE06's gap may be too wide as well as too narrow, and the levels' depths err with it. The edges' error also passes into the formation energies of charged states, and of those with a shallow or localised carrier.", "The remaining notes are on the crystal's structure and ground state.", "Without spin–orbit coupling, the gap in r²SCAN of a compound of Pb, Bi or Po can be far wider than the real one, as it is in PbTe and Bi₂Te₃.", "With spin–orbit coupling a gap in r²SCAN is usually too narrow, so it needn't be nearer the real one than the gap without."], "caution": "Some of these results are doubtful; see the notes after them.", "values": {"host_band_gap_eV": 3.3, "stable_charges": null, "transition_levels": [{"charges": "+2/0", "above_valence_band_eV": 1.33, "below_conduction_band_eV": 1.96}, {"charges": "0/-2", "above_valence_band_eV": 2.26, "below_conduction_band_eV": 1.03}], "formation_energy_with_fermi_level_at_valence_band_top_eV": {"+2": -0.84, "+1": 0.72, "0": 1.83, "-1": 4.11, "-2": 6.36}, "formation_energy_with_fermi_level_in_mid_gap_eV": 1.83, "growth_for_these_energies": {"favours_the_defect": "most", "chemical_potentials_from_elements_at_0_K_eV": {"S": -0.95}, "in_equilibrium_with": ["elemental Bi", "solid Ga₂S₃ from the Materials Project"]}, "opposite_growth": {"chemical_potentials_from_elements_at_0_K_eV": {"S": -0.23}, "in_equilibrium_with": ["solid Bi₂S₃ from the Materials Project", "solid Ga₂S₃ from the Materials Project"], "adds_to_formation_energy_eV": 0.72}, "capture_of_a_carrier": {"charge_before": 2, "captures": "electron", "zero_phonon_line_eV": 1.75, "relaxation_energy_eV": 1.13, "mean_phonon_energy_meV": 11, "huang_rhys_factor": 99.1, "classical_barrier_to_nonradiative_capture_eV": 0.09, "emission_peak_if_radiative_eV": 0.62, "emission_width_at_300_K_eV": 0.57}}, "structure": {"origin_choice": 2, "cell": {"a": 7.594, "c": 12.113}, "sites": [["Bi", "4e", 0.25, 0.25, 0.1201], ["Ga", "4c", 0.25, 0.75, 0.75], ["Ga", "4d", 0.25, 0.75, 0], ["S", "16k", 0.0891, 0.5903, 0.6252]], "relaxed_in": "r²SCAN", "starting_structure": "a calculated one from the Materials Project"}, "ground_state": {"method": "r²SCAN", "program": "our DFT code", "energy_above_hull_meV_per_atom": 0, "magnetic_order": "none"}, "notes_on_the_results": {"notes": ["Aligned by the mean electrostatic potential, HSE06's valence-band top lies 0.26 eV below r²SCAN's, and its conduction-band bottom 0.16 eV above r²SCAN's, whose gap is 2.88 eV with the supercell's settings. These values leave out spin–orbit coupling, which narrows the ground state's gap by 0.84 eV. Unless it is said below, a deep level stays put while those edges move, so its depth changes by that edge's shift.", "The level (+2/0) takes more than one electron at once (negative U), and there the charge +1 lies 0.22 eV higher. The level (0/−2) takes more than one electron at once, but there the charge −1 lies 0.02 eV higher, so near that a negative U isn't shown.", "At a charge of 0, one Ga atom nearby moves 1.3 Å away from the site, and then has 4 S at 2.19 to 2.59 Å, while one other Ga atom moves 0.7 Å towards the site. At a charge of +2, one Ga atom nearby moves 1.3 Å away from the site, and then has 4 S at 2.23 to 2.60 Å, while one other Ga atom moves 1.2 Å away from the site. At a charge of −2, its 2 nearest Ga (at first 2.29 Å away) move by 0.1 to 0.4 Å inwards.", "At a charge of +2 the defect can capture an electron from the conduction-band bottom, which frees 1.75 eV. The atoms then move, by 13.6 amu^½ Å in mass-weighted distance, and give 1.13 eV to phonons, so the emission peaks at 0.62 eV. Of that relaxation, 0.08 eV is the correction for the cell's size, mostly for the ions' polarisation beyond it. The motion and its forces are only those within the cell. By the forces that set off that motion, the phonons' mean energy is 11 meV, and so the Huang–Rhys factor is 99. That makes the band 0.27 eV wide at half its height in the cold, and 0.57 eV at 300 K. The two states' parabolas cross 0.09 eV up, which is the classical barrier to capture without light. Any error in HSE06's gap passes into these energies. This capture is at the level (+2/+1), 1.55 eV above the valence-band top and 1.75 eV below the conduction-band bottom. That isn't among the levels above, since the state at a charge of +1 misses being stable by 0.22 eV where it comes nearest. In that state, with one unpaired electron and 41% of the atoms' spin on one Ga, one Ga atom nearby moves 1.3 Å away from the site, and then has 4 S at 2.21 to 2.56 Å. Stiff modes rule the phonons' mean energy, so the Huang–Rhys factor is a lower bound. The electron is taken from its band's edge, though by this method it first traps itself in this crystal, by 0.34 eV, which would lower the zero-phonon line by as much. In our tests in GaN, this method's emission peaks were 0.15 to 0.9 eV too low.", "A separate search, for the crystal's doping limits, found this defect lower, with a formation energy at the valence-band top of 12.26 eV at a charge of −4. So which charges are stable isn't settled, nor is any level or energy that this undercuts.", "These numbers aren't settled, and are only for information. The charges that came out stable are +2, 0 and −2.", "With the Fermi level less than 0.42 eV above the valence-band top, or less than 0.12 eV below the conduction-band bottom, its energy is below zero, so it would form until it had pushed the Fermi level back."]}, "run_times": {"this_property": ["Our DFT code, r²SCAN single point (28 atoms, 18 k-points): 13 s on 4 vCPUs (Intel Xeon 6975P-C).", "Our DFT code, HSE06 single point with band energies (28 atoms, 18 k-points, bands at 4 k-points): 2.9 min on 32 vCPUs (AMD EPYC).", "Our DFT code, r²SCAN single point with band energies (28 atoms, 32 k-points, bands at 4 k-points): 20 s on 4 vCPUs (Intel Xeon 6975P-C).", "Our DFT code, r²SCAN DFPT Γ-point phonons, permittivity and Born charges with their ground state (28 atoms, 18 k-points, further k-points of its own for the field's response): 98 s on 16 vCPUs (AMD EPYC).", "pydefect, finite-size charge corrections, 18 runs: 2 to 4 s each on 4 vCPUs, summing to 49 s.", "Its runs, timed or not, include those on the perfect crystal, and any on an element, but not those behind its hull of competing phases."]}}